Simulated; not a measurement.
{"formula": "CsS2O4", "space_group": "P2_1/c", "property": "electric field gradients and quadrupole couplings", "method": {"name": "r²SCAN", "program": "dft", "known_error": "In our tests on 74 crystals, 83 quadrupole couplings of various elements lay typically 10% from the measured ones, and within 25% four times in five, though small ones can be far off."}, "notes": ["The gradients are for atoms at rest. Vzz is the tensor's principal value of largest size. A coupling is the size of eQVzz/h, for the isotope's tabulated quadrupole moment Q (Stone, IAEA, INDC(NDS)-0833, 2021). A site's number counts its element's sites in the structure's order.", "The remaining notes are on the crystal's structure and ground state.", "The gap in r²SCAN is typically 20 to 30% too narrow, by our tests."], "values": {"sites": {"Cs1": {"Vzz_1e21_V_per_m2": 3.67, "asymmetry": 0.59, "isotope": "133Cs", "quadrupole_coupling_size_MHz": 0.304, "highest_NQR_line_MHz": 0.063}, "Cs2": {"Vzz_1e21_V_per_m2": 5.21, "asymmetry": 0.43, "isotope": "133Cs", "quadrupole_coupling_size_MHz": 0.432, "highest_NQR_line_MHz": 0.091}, "S1": {"Vzz_1e21_V_per_m2": 3.67, "asymmetry": 0.23, "isotope": "33S", "quadrupole_coupling_size_MHz": 6.16, "highest_NQR_line_MHz": 3.11}, "S2": {"Vzz_1e21_V_per_m2": -25.6, "asymmetry": 0.51, "isotope": "33S", "quadrupole_coupling_size_MHz": 42.9, "highest_NQR_line_MHz": 22.4}, "S3": {"Vzz_1e21_V_per_m2": -18.0, "asymmetry": 0.73, "isotope": "33S", "quadrupole_coupling_size_MHz": 30.2, "highest_NQR_line_MHz": 16.4}, "S4": {"Vzz_1e21_V_per_m2": 3.18, "asymmetry": 0.27, "isotope": "33S", "quadrupole_coupling_size_MHz": 5.34, "highest_NQR_line_MHz": 2.71}, "O1": {"Vzz_1e21_V_per_m2": 12.2, "asymmetry": 0.31, "Vzz_axis": "towards a neighbouring S", "isotope": "17O", "quadrupole_coupling_size_MHz": 7.55, "highest_NQR_line_MHz": 2.23}, "O2": {"Vzz_1e21_V_per_m2": 12.2, "asymmetry": 0.37, "Vzz_axis": "towards a neighbouring S", "isotope": "17O", "quadrupole_coupling_size_MHz": 7.55, "highest_NQR_line_MHz": 2.21}, "O3": {"Vzz_1e21_V_per_m2": 12.3, "asymmetry": 0.25, "Vzz_axis": "towards a neighbouring S", "isotope": "17O", "quadrupole_coupling_size_MHz": 7.64, "highest_NQR_line_MHz": 2.26}, "O4": {"Vzz_1e21_V_per_m2": 12.2, "asymmetry": 0.28, "Vzz_axis": "towards a neighbouring S", "isotope": "17O", "quadrupole_coupling_size_MHz": 7.55, "highest_NQR_line_MHz": 2.23}, "O5": {"Vzz_1e21_V_per_m2": -10.3, "asymmetry": 0.17, "Vzz_axis": "at 84° to its shortest bond (to S)", "isotope": "17O", "quadrupole_coupling_size_MHz": 6.38, "highest_NQR_line_MHz": 1.9}, "O6": {"Vzz_1e21_V_per_m2": -10.2, "asymmetry": 0.19, "Vzz_axis": "at 83° to its shortest bond (to S)", "isotope": "17O", "quadrupole_coupling_size_MHz": 6.34, "highest_NQR_line_MHz": 1.89}, "O7": {"Vzz_1e21_V_per_m2": 12.4, "asymmetry": 0.26, "Vzz_axis": "towards a neighbouring S", "isotope": "17O", "quadrupole_coupling_size_MHz": 7.69, "highest_NQR_line_MHz": 2.28}, "O8": {"Vzz_1e21_V_per_m2": 12.3, "asymmetry": 0.21, "Vzz_axis": "towards a neighbouring S", "isotope": "17O", "quadrupole_coupling_size_MHz": 7.61, "highest_NQR_line_MHz": 2.26}}}, "structure": {"cell": {"a": 9.663, "b": 15.575, "c": 7.679, "beta": 98.3}, "sites": [["Cs", "4e", 0.0879, 0.1008, 0.2183], ["Cs", "4e", 0.4096, 0.6009, 0.1625], ["S", "4e", 0.0407, 0.6328, 0.8358], ["S", "4e", 0.2086, 0.7033, 0.7497], ["S", "4e", 0.3214, 0.1751, 0.7254], ["S", "4e", 0.3157, 0.6058, 0.6275], ["O", "4e", 0.0254, 0.0848, 0.8154], ["O", "4e", 0.0456, 0.2024, 0.6108], ["O", "4e", 0.1042, 0.5796, 0.9811], ["O", "4e", 0.2245, 0.576, 0.4725], ["O", "4e", 0.3396, 0.1139, 0.5886], ["O", "4e", 0.3488, 0.2362, 0.1859], ["O", "4e", 0.3528, 0.5392, 0.7591], ["O", "4e", 0.4351, 0.6556, 0.5849]], "relaxed_in": "r²SCAN", "starting_structure": "a calculated one from the Materials Project"}, "ground_state": {"method": "r²SCAN", "program": "dft", "energy_above_hull_meV_per_atom": 35, "magnetic_order": "none"}, "notes_on_the_results": {"notes": ["By Löwdin's projections, O3's p orbital along the axis of Vzz holds 1.43 electrons, and the two across it 1.74 each on average; O7's p orbital along the axis of Vzz holds 1.43 electrons, and the two across it 1.75 each on average; O8's p orbital along the axis of Vzz holds 1.44 electrons, and the two across it 1.76 each on average. These counts move charge from anions to cations, so they compare only between sites with like neighbours, and to about 0.03 electron. In our tests such counts followed large changes of a gradient, but not always those of about 10%."]}, "run_times": {"this_property": ["r²SCAN single point with electric field gradients (56 atoms, 40 k-points): 34 s on 16 vCPUs (AMD EPYC).", "r²SCAN single point (56 atoms, 40 k-points): 59 s on 16 vCPUs (AMD EPYC).", "Together these used 25 vCPU-minutes."]}}